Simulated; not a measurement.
{"formula": "LaScPt2Al", "space_group": "I-4m2", "property": "plasma frequency and Fermi velocity", "method": {"name": "r²SCAN", "program": "The DFT code and BoltzTraP2 26.3.1", "known_error": "In our tests on 28 metals, its plasma frequencies missed the measured ones by 13% in the median and were mostly too high, most of all in the magnets Fe and FeSn, at 1.7 and 2.6 times the measured."}, "notes": ["BoltzTraP2 interpolated the bands from 525 irreducible k-points. The sums over the Fermi surface are at 300 K, without spin–orbit coupling. The plasma frequency is Drude's, unscreened. All electrons are taken to have one mean free path λ, which isn't calculated. Correlations that make electrons heavier are left out."], "values": {"plasma_frequency_eV": 3.64, "rms_fermi_velocity_1e5_m_per_s": 3.64, "resistivity_times_mean_free_path_1e-16_ohm_m2": 14.8, "lowest_plasma_frequency_eV": 2.41, "highest_plasma_frequency_eV": 4.12, "resistivity_times_mean_free_path_along_best_axis_1e-16_ohm_m2": 11.6, "resistivity_times_mean_free_path_along_worst_axis_1e-16_ohm_m2": 32.4}, "structure": {"cell": {"a": 4.211, "c": 11.931}, "sites": [["La", "2a", 0, 0, 0], ["Sc", "2c", 0, 0.5, 0.25], ["Pt", "4e", 0, 0, 0.3848], ["Al", "2d", 0, 0.5, 0.75]], "relaxed_in": "r²SCAN", "starting_structure": "a calculated one from the Alexandria database"}, "ground_state": {"method": "r²SCAN", "program": "dft", "energy_above_hull_meV_per_atom": 65, "magnetic_order": "none"}, "notes_on_the_results": {"notes": ["The plasma frequency is 4.12 eV in the ab plane and 2.41 along c, with a root mean square of 3.64. On their own k-mesh, these sums have 0.81 states per eV and atom at the Fermi level.", "The resistivity times λ is 11.6 × 10⁻¹⁶ Ω m² in the ab plane and 32.4 along c, with a harmonic mean of 14.8."]}, "run_times": {"this_property": ["r²SCAN single point with band energies, 4 runs (5 atoms, 400 k-points): from 13 s (bands at 87 k-points) to 31 s (bands at 320 k-points) on 4 vCPUs, summing to 85 s.", "r²SCAN single point with band energies (5 atoms, 400 k-points, bands at 525 k-points): 15 s on 16 vCPUs (AMD EPYC).", "BoltzTraP2, band interpolation and Boltzmann transport, 3 runs (5 atoms, 5 bands): from 5 s (180 irreducible k-points) to 7 s (525 irreducible k-points) on 4 vCPUs (AMD EPYC), summing to 18 s.", "Together these used 11 vCPU-minutes."]}}